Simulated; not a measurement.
{"formula": "Ag2Al2Te3S", "space_group": "C2", "property": "surface energy and band edges", "of": {"face": "(1 1 0)", "terminations": ["Ag, with Te at 0.47 Å beneath it as cut", "Te, with Al at 0.66 Å, Te at 1.29 Å and Al at 1.96 Å beneath it as cut"]}, "method": {"name": "r²SCAN+rVV10 on a slab, with HSE06 for the band edges that are marked so", "program": "dft", "known_error": "In our tests on ten faces, ionisation energies were on average 0.4 eV off in HSE06 and 0.8 in r²SCAN, and up to 1.1 and 1.7 too low (MgO), and seven faces' affinities 0.3 and 0.4 eV off on average, and up to 0.9 and 1.2; the surface energy is untested."}, "notes": ["The cut breaks 7.5 Ag–Te (2.76 to 2.82 Å) and 2.5 Al–Te (2.62 Å) bonds per nm², for the two new faces together.", "The slab's two sides differ, so its energy and stress are their means, and any pair of numbers is in the order of the terminations.", "The slab is bare and stoichiometric. A learned potential (PET-OMat) chose its cut and starting positions, from which r²SCAN+rVV10 relaxed it, with its middle held. A reconstruction may have been missed.", "The values leave out spin–orbit coupling.", "The remaining notes are on the crystal's structure and ground state.", "r²SCAN+rVV10 puts Cu's and Ag's filled d levels too high, so such a compound's gap is typically 0.6 to 1.1 eV too narrow, and can close."], "caution": "Some of these results are doubtful; see the notes after them.", "structure": {"cell": {"a": 12.931, "b": 6.252, "c": 6.12, "beta": 116.75}, "sites": [["Ag", "4c", 0.1121, 0, 0.8313], ["Al", "4c", 0.1183, 0.4647, 0.3849], ["Te", "2a", 0, 0.7032, 0], ["Te", "4c", 0.2476, 0.2207, 0.2635], ["S", "2b", 0, 0.2751, 0.5]], "relaxed_in": "r²SCAN+rVV10", "starting_structure": "a calculated one, made by putting other elements into a structure from the Materials Project or the Crystallography Open Database and relaxing it with the learned potential PET-OMat", "slab": {"atoms": 32, "thickness_A": 22.0, "surface_cell": {"a": 6.12, "b": 7.18, "gamma": 113.9}}}, "values": {"mean_surface_energy_J_per_m2": 0.45, "ionisation_energy_eV": [5.4, 5.69], "electron_affinity_eV": [3.7, 3.98], "ionisation_energy_hse06_eV": [5.7, 5.98], "electron_affinity_hse06_eV": [3.54, 3.82], "mean_tensile_surface_stress_averaged_over_directions_N_per_m": 0.4, "outer_atoms_move_out_from_slab_middle_A": [{"Ag": -1.01}, {"Te": -0.09}]}, "ground_state": {"method": "r²SCAN+rVV10", "program": "dft", "energy_above_hull_meV_per_atom": 37, "magnetic_order": "none"}, "notes_on_the_results": {"notes": ["Those differ slightly, which adds to the error of any difference between the runs, and can by itself fail a check.", "Relaxing moves Ag atoms by up to 1.3 Å, so the values are of a face that has rearranged, and may no longer end as it was cut.", "Another cut of this face gives 0.46 J/m², as the mean of its two sides."]}, "run_times": {"this_property": ["The learned potential PET-OMat, first guess at the structure, which DFT may not use (8 atoms): 7 s on 4 vCPUs (AMD EPYC).", "The learned potential PET-OMat, screening and relaxations of candidate slabs, 3 runs (at most 128 atoms): from 68 s (1 face) to 8.5 min (15 faces) on 16 vCPUs (AMD EPYC), summing to 12 min.", "r²SCAN+rVV10 single point, 13 runs: from 8 s (8 atoms, 54 k-points) to 1.7 min (24 atoms, 12 k-points, cell with vacuum) on 4 vCPUs, summing to 9.5 min.", "r²SCAN+rVV10 single point, 3 runs (cell with vacuum): from 14 s (24 atoms, 12 k-points) to 29 s (40 atoms, 9 k-points) on 16 vCPUs (AMD EPYC), summing to 68 s.", "r²SCAN+rVV10 relaxation in a fixed cell, 3 runs (24 atoms, 9 k-points, cell with vacuum): from 46 s (5 steps) to 2.0 min (6 steps) on 4 vCPUs, summing to 3.7 min.", "r²SCAN+rVV10 relaxation in a fixed cell, 3 runs (9 k-points, cell with vacuum): from 37 s (24 atoms, 7 steps) to 1.8 min (32 atoms, 5 steps) on 16 vCPUs, summing to 3.2 min.", "r²SCAN+rVV10 relaxation in a fixed cell (24 atoms, 9 k-points, cell with vacuum, 7 steps): 5 s on one H100 GPU.", "r²SCAN+rVV10 single point with band energies, 5 runs (bands at 20 k-points, cell with vacuum): from 47 s to 71 s (both of those: 32 atoms, 12 k-points) on 16 vCPUs (AMD EPYC), summing to 4.7 min.", "HSE06 single point with band energies (8 atoms, 50 k-points, bands at 4 k-points): 21 s on 16 vCPUs (AMD EPYC).", "r²SCAN+rVV10 single point with band energies, 2 runs (8 atoms, bands at 1 k-point): 7 s (50 k-points) and 8 s (32 k-points) on 4 vCPUs.", "HSE06 single point (24 atoms, 4 k-points, cell with vacuum): 5.2 min on 16 vCPUs (AMD EPYC).", "r²SCAN+rVV10 relaxation in a fixed cell, 3 runs (9 k-points, cell with vacuum): from 34 s (32 atoms, 5 steps) to 49 s (40 atoms, 6 steps) on 16 vCPUs (AMD EPYC), summing to 2.1 min.", "r²SCAN+rVV10 single point, 3 runs (cell with vacuum): from 17 s to 28 s (both of those: 32 atoms, 12 k-points) on 16 vCPUs (AMD EPYC), summing to 66 s.", "r²SCAN+rVV10 single point, 4 runs (24 atoms, 4 k-points, cell with vacuum): 22 to 25 s each on 4 vCPUs (AMD EPYC), summing to 92 s.", "HSE06 single point, 4 runs (24 atoms, 4 k-points, cell with vacuum): 23 to 33 s each on 16 vCPUs (AMD EPYC), summing to 2.0 min.", "Together these used 9.5 vCPU-hours and 5 s of an H100.", "These runs were for 5 cuts of its faces together."]}}